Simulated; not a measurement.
{"formula": "Cs2GeSe2S", "space_group": "C2/m", "property": "refractive index and optical absorption", "method": {"name": "r²SCAN+rVV10 by independent particles, moved to HSE06's gap, without excitons, local fields, phonons or spin–orbit coupling", "program": "dft", "known_error": "In our tests on 54 crystals with direct gaps over 1.2 eV, it missed the refractive index measured below the gap by 3% on average, while Abbe numbers were about a quarter too high, and absorption near the edge was often only half the measured."}, "notes": ["The onsets share the error of HSE06's gap. In our tests on 150 semiconductors to which it gave 1 to 4 eV, HSE06 missed the measured gap by 0.3 eV on average, and was up to about 1 eV too narrow in ionic ones.", "Coordinates of k are in the reciprocal axes of the conventional cell.", "The remaining notes are on the crystal's structure and ground state.", "The gap in r²SCAN+rVV10 is typically 20 to 30% too narrow, by our tests."], "structure": {"cell": {"a": 14.146, "b": 7.319, "c": 10.244, "beta": 125.42}, "sites": [["Cs", "4i", 0.0806, 0, 0.3503], ["Cs", "4i", 0.291, 0, 0.1779], ["Ge", "4i", 0.388, 0, 0.8215], ["Se", "4i", 0.2066, 0, 0.7696], ["Se", "4i", 0.3964, 0, 0.6044], ["S", "4g", 0, 0.2703, 0]], "relaxed_in": "r²SCAN+rVV10", "starting_structure": "a calculated one from the Open Quantum Materials Database"}, "values": {"refractive_index_at_long_wavelengths": 2.02, "electronic_permittivity": 4.08, "refractive_index_at_589_nm": 2.1, "refractive_index_at_589_nm_by_polarisation": {"along b": 1.97, "at 60° from c": 2.15, "at 25° from a": 2.18}, "birefringence_at_long_wavelengths": 0.166, "birefringence_at_589_nm": 0.207, "abbe_number": 16, "onset_of_direct_absorption_at_1_per_μm_eV": 3.3, "onset_above_band_gap_eV": 0.23, "onset_of_direct_absorption_at_10_per_μm_eV": 3.78, "direct_absorption_at_589_nm_per_μm": 0, "efficiency_of_an_ideal_solar_cell_0.5_μm_thick_by_direct_absorption_percent": 2.2}, "ground_state": {"method": "r²SCAN+rVV10", "program": "dft", "energy_above_hull_meV_per_atom": 1, "magnetic_order": "none"}, "notes_on_the_results": {"notes": ["Every transition is moved up by 0.68 eV, which makes the least direct gap 3.15 eV, as in HSE06. The band gap in HSE06 is 3.08 eV, and without phonons nothing is absorbed between the two.", "The transition across r²SCAN+rVV10's least direct gap, at the zone-boundary point k = (1, 0, −0.5), is forbidden or nearly so: its Kane energy 2|p|²/m is under 0.01 eV. The first transition at that point whose mean Kane energy is 1 eV or more lies 2.07 eV higher.", "Some polarisation reaches 1 per μm at 3.26 eV, and at 3.39 eV all of them do, a spread of 0.14 eV. The first polarisation lies at 27° from c and the last along b, 90° apart.", "Up to 10 eV, the mean ε₂, smoothed by 0.1 eV, has 5 peaks, of which the lowest in energy and the most prominent are 1.7 at 3.9 eV, 3.0 at 4.7 eV, 5.1 at 5.8 eV and 8.1 at 7.1 eV.", "Sunlight (AM1.5G) offers 1.5 mA/cm² above the band gap of 3.08 eV, of which a film 500 nm thick on a mirror, with no reflection at its front, absorbs 0.9 by direct transitions. With only the radiative loss of a perfect absorber with that gap, a film's efficiency would be 2.2%."]}, "run_times": {"this_property": ["HSE06 single point with band energies (12 atoms, 30 k-points, bands at 4 k-points): 21 s on 16 vCPUs (AMD EPYC).", "r²SCAN+rVV10 single point with independent-particle optics (12 atoms, 45 k-points, 144 bands, k·p interpolation between the k-points): 2.3 min on 4 vCPUs (Intel Xeon).", "r²SCAN+rVV10 single point with independent-particle optics (12 atoms, 45 k-points, 1 k-point for the optics, 25 empty bands): 99 s on 4 vCPUs (Intel Xeon).", "Together these used 21 vCPU-minutes."]}}